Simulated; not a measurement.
{"formula": "Ti4Nb4Mo", "space_group": "I4/mmm", "property": "orbital make-up of the electronic states", "method": {"name": "r²SCAN, with Löwdin's projections of the states", "program": "our DFT code", "known_error": "In our tests on 61 crystals, our DFT code and VASP agreed within 0.05 eV on a centre and 1 point on a share nine times in ten, but another choice of orbitals often changes a share by 10 to 60% of itself, and typically moves a centre by 0.1 eV, or by 0.3 for an early metal's d and 0.7 for a metal's p."}, "notes": ["Our DFT code projects the states on free atoms' orbitals, made orthogonal by Löwdin's method, and our own script averages over energy, so counts and shares are approximate.", "A shell's centre is the mean energy of the middle 80% of its filled states, over all its element's atoms, and its marks are the means around their 10% and 90% points. Its count includes its share of the bonds, so a formally empty shell has one too.", "Energies are from the Fermi level, and states are counted down to −17 eV. A shell may have gaps between its marks, so its centre is a mean and needn't be a level. Weight in a distant band can pull a mark far out, and the centre too.", "Densities of states are of both spins, and are converged to about 5%, except beside narrow peaks and in dips. Those at the Fermi level are averaged over about 0.1 eV, so beside a steep edge they take in its tail.", "The rest of the states lies in shells that aren't named, such as most elements' outer s, or in no orbital, as between the atoms. Most metals' empty p shells aren't projected on, so their neighbours' counts and shares take in part of that weight."], "values": {"filled_shells": {"Ti 3d": {"electrons_per_atom": 2.8, "centre_eV": -1.29, "lower_mark_eV": -2.9, "upper_mark_eV": -0.2}, "Nb 4d": {"electrons_per_atom": 4.4, "centre_eV": -1.67, "lower_mark_eV": -3.2, "upper_mark_eV": -0.4}, "Mo 4d": {"electrons_per_atom": 5.5, "centre_eV": -1.77, "lower_mark_eV": -3.2, "upper_mark_eV": -0.6}}, "states_at_the_fermi_level_per_eV_per_atom": 1.43, "mean_states_per_eV_per_atom_in_ranges_from_the_fermi_level": {"−1.5 to 0 eV": 1.5, "−0.3 to 0 eV": 1.39, "0 to 0.3 eV": 1.55, "0 to 1.5 eV": 0.85}, "shares_at_the_fermi_level_percent": {"Ti 3d": 45, "Nb 4d": 35, "Mo 4d": 5, "the rest": 14}, "states_at_the_fermi_level_per_eV_per_atom_of_its_element": {"Ti 3d": 1.44, "Nb 4d": 1.14, "Mo 4d": 0.71}}, "structure": {"cell": {"a": 9.758, "c": 3.268}, "sites": [["Ti", "8h", 0.344, 0.344, 0], ["Nb", "8i", 0.3358, 0, 0], ["Mo", "2a", 0, 0, 0]], "relaxed_in": "r²SCAN", "starting_structure": "a calculated one from the Alexandria database"}, "ground_state": {"method": "r²SCAN", "program": "our DFT code", "energy_above_hull_meV_per_atom": 54, "magnetic_order": "none"}, "notes_on_the_results": {"notes": ["Within 1.5 eV of the Fermi level the density of states, per eV and atom and averaged over about 0.1 eV, is highest (2.05) at −1.40 eV. It stays above half of that from −1.58 to +0.53 eV, which reaches beyond those 1.5 eV. Within 1.5 eV of the Fermi level it is lowest (0.41) at +1.15 eV."]}, "run_times": {"this_property": ["Our DFT code, r²SCAN single point with density of states (9 atoms, 11×11×11 k-mesh, 21×21×21 k-mesh for the density of states): 34 s on 16 vCPUs (AMD EPYC)."]}}